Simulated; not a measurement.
{"material": "A free film of non-polar orthorhombic (Pbcn) Hf0.5Zr0.5O2 with (101) faces, 8 layers of cations thick, at its crystal's own lattice, bare", "series": ["A free film of Hf0.5Zr0.5O2, about 1.5 nm thick, at its crystal's own lattice, bare. What changes is the phase and its face.", "A free film of a compound in the phase non-polar orthorhombic (Pbcn) with (101) faces, 8 layers of cations thick, at its crystal's own lattice, bare. What changes is the compound.", "A free film of Hf0.5Zr0.5O2 with faces that come from the fluorite cube's {110}, 8 layers of cations thick, at its crystal's own lattice, bare. What changes is the phase and its face.", "A free film of non-polar orthorhombic (Pbcn) Hf0.5Zr0.5O2 with (101) faces, at its crystal's own lattice, bare. What changes is the thickness.", "A free film of non-polar orthorhombic (Pbcn) Hf0.5Zr0.5O2 with (101) faces, 8 layers of cations thick, at its crystal's own lattice, with both faces ended alike. What changes is the ending."], "method": "Plane-wave PAW DFT in VASP 6.6.1, with static nuclei and a 600 eV cutoff, on a neutral periodic film of Hf8Zr8O32 with 14 Å of vacuum and a dipole correction. It was cut from the crystal's r²SCAN+rVV10 structure (indexed on a cell of 4.949, 5.694 and 5.209 Å at 90.0°, 90.0° and 90.0°), with a face of 5.694 × 7.185 Å at 90.0°. Hf and Zr fill alternate planes, which cross the film. Energies are on a 2×1 k-mesh that is shifted off Γ. Levels are on a 2×2 one with Γ, which can miss a band's edge, and so are HSE06's energies, as differences from r²SCAN+rVV10's. One-shot HSE06 is HSE06's energy and levels on r²SCAN+rVV10's orbitals, without self-consistency. There is no vibrational energy, substrate or electrode. The learned potential PET-MAD, with an electrostatic term of ours, relaxed 1210 arrangements of a face on 3 cuts of the crystal, with the inside held, and then 59 whole films. It also relaxed 11 starts made from the forms that like films take at another thickness or strain, in a smaller cell or in a like compound, or from its own with Hf and Zr exchanged. With steps from PET-MAD, r²SCAN+rVV10 relaxed 6 structures, and this is the lowest that keeps the phase. The others ended +0.00, +0.14, +0.25, +0.25 and -1.01 eV from it. No larger cell was searched, and no other phase unless this film or a like one fell into it. Every atom was free, with no symmetry. The other functionals' values are single points on that structure and on its crystal's. By our own marks, a film keeps its phase if at most a twentieth of its middle layers' bonds break, as few are new, and as vectors they lie within 0.35 Å of the crystal's on average. A bond that moves by over 1.2 Å counts as broken.", "known_errors": ["r²SCAN+rVV10's bare surface energies, as means over Wulff shapes, against 17 measured on oxides, nearly all by calorimetry on powders: 28% off on average (our mark is 25%), and 7 are too large in size; the changes between them are 79% off (mark 50%), and 37 of 49 go the right way. This missed our marks. The measurements disagree too: monoclinic ZrO2 has 3.45 J/m² by its heat of solution (Radha et al., 2009), and 1.93 by that of adsorbing water (Drazin and Castro, 2015).", "r²SCAN+rVV10's shifts of the outer atoms, against 18 from diffraction on TiO2, Al2O3, MgO and ZnO: 64% off on average (our mark is 40%), and 12 are too large in size; 16 of 18 have the right sign. This missed our marks.", "The crystals' ionisation energies in HSE06, one-shot or self-consistent, against 9 from photoemission on oxides and GaN: 7% off on average (our mark is 10%), and 3 are too large in size; the changes between them are 71% off (mark 50%), and 24 of 27 go the right way. This missed our marks.", "A search with twice the effort, from another seed, found a lower form, by over 0.02 J/m², in 0 of 40 bare films that keep their phase. The largest gain was 0.00 J/m², or 0% of their mean surface energy.", "The records give the forms so found, but a film with no such start may have missed as much.", "In PBEsol, Quantum ESPRESSO's energies for each area differ from VASP's by 1.1% on average, in 82 of our bare films.", "On average over the 306 of our bare Hf0.5Zr0.5O2 films that had both, one-shot HSE06 differs from self-consistent HSE06 by 0.2% in the energy for each area, +0.05 eV (+0.6%) in the ionisation energy and +0.13 eV (+2.4%) in the gap."], "doubts": ["Some of these results are doubtful; see the notes after them."], "thickness_at_the_crystal's_density_nm": 1.44, "r²SCAN+rVV10_phase": "Of the 66 bonds that its middle has as cut, it has broken 2, and it has made 4 new. As vectors they lie 0.32 Å from the crystal's. The coordination there is 5.8. That fails our marks, as its faces' rearrangement reaches its middle. But we count it as keeping its phase, since each half lies within 0.2 Å of a face of our film of 12 layers, which passes them, and their surface energies agree within 0.05 J/m² in r²SCAN+rVV10. It is only metastable, as another film that was found lies 1.01 eV a cell (63 meV per cation) lower in r²SCAN+rVV10, at the same lattice. Of the 66 bonds that that one's middle has as cut, it has broken 6, and it has made 15 new. As vectors they lie 0.71 Å from the crystal's. The coordination there is 6.0. So it has left its phase, as it was cut. Of the compound's crystals that we calculated, each turned and strained to fit, the nearest to its middle is tetragonal (P4₂/nmc), with the atoms a root-mean-square 0.31 Å off, and the next is polar orthorhombic (Pca2₁), at 0.49 Å. That is no close fit.", "energies": {"about": "The film's energy over that of its crystal, for the area of its two faces, so it's their mean.", "surface_energy_J_per_m2": {"r²SCAN+rVV10": 1.771, "r²SCAN": 1.58, "PBEsol": 1.426, "LDA": 1.598, "one-shot HSE06": 1.523, "HSE06": 1.516, "spread_as_percent_of_the_main_value": 19}, "the_compound's_usual_phase": "monoclinic (P2₁/c)", "the_film's_energy_over_that_phase's_crystal_meV_per_cation": {"r²SCAN+rVV10": 697.2, "r²SCAN": 611.9, "PBEsol": 601.3, "LDA": 704.6, "one-shot HSE06": 568.2, "HSE06": 568.0}, "its_own_crystal's_part_of_that_meV_per_cation": {"r²SCAN+rVV10": 131.9, "r²SCAN": 107.4, "PBEsol": 146.2, "LDA": 194.4, "one-shot HSE06": 82.2, "HSE06": 84.1}}, "r²SCAN+rVV10_stress": {"about": "The film's stress beyond its crystal's, as the mean of its two faces. It's positive where a face would shrink, and x is along the cell's first axis.", "surface_stress_N_per_m": {"xx": 2.59, "yy": 4.35, "xy": -0.3}}, "levels_eV": {"the_top's_vacuum_over_the_bottom's": {"r²SCAN+rVV10": 0.06, "r²SCAN": 0.06, "PBEsol": 0.06, "LDA": 0.05, "HSE06": 0.06}, "about_the_edges": "Against the vacuum beside each face. The film's own edges are its last filled and first empty levels, wherever in the film they lie. The crystal's edges are those of the bulk, placed by the mean potential at the middle layers' cations, so they leave out surface states and confinement.", "the_film's_own_edges": {"r²SCAN+rVV10": {"top": {"ionisation_energy": 6.9, "electron_affinity": 2.53}, "bottom": {"ionisation_energy": 6.84, "electron_affinity": 2.46}, "gap": 4.37}, "one-shot HSE06": {"top": {"ionisation_energy": 7.64, "electron_affinity": 2.07}, "bottom": {"ionisation_energy": 7.58, "electron_affinity": 2.01}, "gap": 5.57}, "HSE06": {"top": {"ionisation_energy": 7.59, "electron_affinity": 2.15}, "bottom": {"ionisation_energy": 7.53, "electron_affinity": 2.09}, "gap": 5.44}}, "the_crystal's_edges": {"r²SCAN+rVV10": {"top": {"ionisation_energy": 7.28, "electron_affinity": 2.15}, "bottom": {"ionisation_energy": 7.21, "electron_affinity": 2.09}, "gap": 5.12}, "one-shot HSE06": {"top": {"ionisation_energy": 8.03, "electron_affinity": 1.69}, "bottom": {"ionisation_energy": 7.96, "electron_affinity": 1.63}, "gap": 6.33}, "HSE06": {"top": {"ionisation_energy": 8.01, "electron_affinity": 1.78}, "bottom": {"ionisation_energy": 7.95, "electron_affinity": 1.72}, "gap": 6.23}}}, "r²SCAN+rVV10_structure": {"about": "Coordinations are Hoppe's effective ones, with their weighted bond lengths. An anion's charge is Bader's, with its hydrogens'. A face's anions are those down to 1.2 Å under its outer layer of cations.", "space_group_within_0.05_A": "P1", "its_cut_leaves_two_like_faces": true, "the_crystal": {"coordination": 5.8, "bond_A": 2.089, "bader_charge_e": 2.68, "anions": ["8 O on 3 cations at 2.10 Å, -1.34 e"]}, "layers_of_cations_from_the_top": {"coordination": [5.6, 5.8, 5.7, 5.8, 5.8, 5.7, 5.5, 5.1], "bond_A": [2.108, 2.117, 2.086, 2.087, 2.084, 2.082, 2.109, 2.089], "bader_charge_e": [2.62, 2.63, 2.65, 2.67, 2.67, 2.66, 2.65, 2.62]}, "spacings_between_them_A": [0.855, 2.218, 1.656, 1.93, 1.609, 2.133, 1.186], "their_changes_from_the_crystal's_percent": [-52.3, 23.6, -7.7, 7.6, -10.3, 18.9, -33.9], "each_face's_anions_and_any_foreign_ones_inside": {"top": ["1 O on 2 cations at 2.01 Å, -1.24 e", "5 O on 3 cations at 2.11 Å, -1.31 e"], "bottom": ["2 O on 2 cations at 2.02 Å, -1.26 e", "3 O on 3 cations at 2.13 Å, -1.32 e"]}, "cell_A": [[5.694, 0.0, 0.0], [0.0, 7.185, 0.0], [0.0, 0.0, 27.0]], "fractional_positions": {"O": "0.4925 0.4027 0.7407; 0.0490 0.7281 0.7343; 0.9862 0.2641 0.7307; 0.6132 0.7812 0.7249; 0.2195 0.0084 0.6890; 0.6386 0.1302 0.6748; 0.0961 0.5132 0.6613; 0.5966 0.5177 0.6570; 0.8813 0.8549 0.6322; 0.4182 0.8306 0.6113; 0.3665 0.2331 0.6025; 0.8717 0.2900 0.5875; 0.1144 0.5703 0.5535; 0.6189 0.5985 0.5415; 0.5938 0.9945 0.5296; 0.0882 0.0089 0.5280; 0.4012 0.3228 0.4827; 0.9128 0.3101 0.4804; 0.3800 0.7156 0.4648; 0.8748 0.7475 0.4567; 0.0993 0.0314 0.4201; 0.5991 0.0715 0.4103; 0.5822 0.4660 0.3966; 0.0895 0.4818 0.3859; 0.3997 0.7884 0.3531; 0.9099 0.8069 0.3442; 0.3446 0.1844 0.3375; 0.8183 0.2649 0.3200; 0.4115 0.5060 0.2836; 0.9726 0.5579 0.2741; 0.5454 0.8860 0.2732; 0.1014 0.0405 0.2593", "Hf": "0.8096 0.5110 0.7193; 0.3295 0.7404 0.6822; 0.6655 0.0671 0.6019; 0.1704 0.2847 0.5425; 0.6728 0.5196 0.4686; 0.1577 0.7475 0.4076; 0.6521 0.0152 0.3343; 0.1363 0.2966 0.2870", "Zr": "0.8823 0.9813 0.7115; 0.3205 0.2853 0.6854; 0.8245 0.5860 0.6013; 0.3211 0.7937 0.5381; 0.8066 0.0331 0.4690; 0.2899 0.2671 0.4108; 0.6945 0.5507 0.3261; 0.2126 0.7895 0.2855"}}, "notes_on_the_results": {"doubts": ["Any faces with which it leaves its phase are passed over, so its faces needn't be those that it has at other thicknesses.", "No barrier towards the lower film was calculated, so this one may only rest on a shoulder on the way there."]}, "run_times": ["a crystal's r²SCAN+rVV10 relaxation in VASP, with steps from PET-MAD, 5 runs (12 to 24 atoms): 246 to 776 s each on 16 vCPUs (AMD EPYC, Intel Xeon).", "a search of the faces with the learned potential PET-MAD, 4 runs (48 atoms): 217 to 422 s each on 16 vCPUs (AMD EPYC, Intel Xeon).", "a film's r²SCAN+rVV10 relaxation in VASP, with steps from PET-MAD, 6 runs (48 atoms): 443 to 1,112 s each on 16 vCPUs (AMD EPYC, Intel Xeon).", "relaxations with the learned potential PET-MAD, 3 runs (48 atoms): 43 to 67 s each on 8 vCPUs (AMD EPYC, Intel Xeon).", "a film's single points in VASP, in r²SCAN+rVV10, r²SCAN, PBEsol and the LDA, with Bader's charges by critic2 (48 atoms): 978 s on 16 vCPUs (Intel Xeon).", "a film's one-shot HSE06 single point in VASP, after one in r²SCAN+rVV10 (48 atoms): 924 s on 16 vCPUs (AMD EPYC).", "a film's HSE06 single point in VASP, after one in r²SCAN+rVV10 (48 atoms): 4,592 s on 32 vCPUs (AMD EPYC).", "a crystal's single points in VASP, in r²SCAN+rVV10, r²SCAN, PBEsol and the LDA, with Bader's charges by critic2 (12 atoms): 194 s on 8 vCPUs (Intel Xeon).", "a crystal's one-shot HSE06 single point in VASP, after one in r²SCAN+rVV10, 3 runs (12 atoms): 189 to 210 s each on 8 vCPUs (AMD EPYC, Intel Xeon).", "a crystal's HSE06 single point in VASP, after one in r²SCAN+rVV10, 3 runs (12 atoms): 631 to 1,028 s each on 32 vCPUs (AMD EPYC, Intel Xeon).", "a crystal's single points in VASP, in r²SCAN+rVV10, r²SCAN, PBEsol and the LDA, with Bader's charges by critic2, 2 runs (12 atoms): 199 to 322 s each on 16 vCPUs (AMD EPYC, Intel Xeon)."]}